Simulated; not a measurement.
{"formula": "VO(SO4)", "space_group": "Pnma", "property": "relaxed structure and formation energy", "method": {"name": "r²SCAN+U (U = 1 eV on V)", "program": "dft", "known_error": "On oxides and halides with a U in our tests, it missed measured formation enthalpies by 0.03 eV per atom and volumes by 1% on average. Its competing phases and elements may have used any of our builds. Put on one zero, their energies agreed within 0.13 meV per atom in nine of ten, but about one magnetic run in fifty ended in another state."}, "notes": ["The hull is built from a list of measured and predicted phases of these elements, in the same method. Most of those were relaxed by a learned potential and then loosely by DFT, which in a few left the potential's cell as it was.", "The energies of the metals with a U, and of O₂, F₂ and Cl₂, each have a shift that is fitted to measured formation enthalpies.", "A label such as O1 counts that element's sites, in the structure's order.", "The formation energy is relative to V's fitted energy, orthorhombic S₈ and O₂'s fitted energy.", "In our tests on six oxides and oxyhalides of Ti or V with one d electron, the gap in r²SCAN with a U was 0.1 to 0.7 eV too narrow in three, but about 0.8 too wide in the three whose measured gaps are only 0.1 to 0.2 eV.", "r²SCAN+U can choose the wrong magnetic order, or give one to a crystal that really has none.", "A U can give moments to a compound with one d electron that really has none, as it does the metal SrVO₃, and VO₂, whose ions really pair."], "caution": "Some of these results are doubtful; see the notes after them.", "structure": {"cell": {"a": 7.249, "b": 6.299, "c": 7.215}, "sites": [["V", "4c", 0.1624, 0.25, 0.2328], ["S", "4c", 0.3751, 0.25, 0.6283], ["O", "4c", 0.0474, 0.25, 0.9814], ["O", "4c", 0.2113, 0.25, 0.5072], ["O", "4c", 0.3781, 0.25, 0.1785], ["O", "8d", 0.1271, 0.564, 0.2517]], "relaxed_in": "r²SCAN+U (U = 1 eV on V)", "before_relaxation": {"source": "a measured one from the Crystallography Open Database", "space_group": "Pnma", "cell": {"a": 7.376, "b": 6.269, "c": 7.082}, "sites": [["V", "4c", 0.166, 0.25, 0.2326], ["S", "4c", 0.3772, 0.25, 0.6319], ["O", "4c", 0.0445, 0.25, 0.9806], ["O", "4c", 0.2159, 0.25, 0.5095], ["O", "4c", 0.3735, 0.25, 0.1677], ["O", "8d", 0.125, 0.5632, 0.2563]]}}, "values": {"formation_energy_eV_per_atom": -1.928, "energy_above_hull_meV_per_atom": 0, "band_gap_eV": 1.79, "gap_is_direct": false, "least_direct_gap_eV": 1.85, "density_g_per_cm3": 3.29, "volume_Å3_per_atom": 11.77, "magnetic_order": "antiferromagnetic", "kind_of_order_is_decided_in_this_method": true, "net_moment_μB_per_formula_unit": 0.0, "dimensions_of_bonding": 3, "is_polar": false, "nearest_neighbours_Å": {"S–O": 1.47, "V–O": 1.61}, "neighbours": {"V": "6 O (1 at 1.61 and 5 at 2.00 to 2.16 Å) [VO₆ octahedron, uneven bonds, angles 82 to 101°]", "S": "4 O (3 at 1.47 and 1 at 1.48 Å)", "O1": "1 S at 1.48 Å and 1 V at 2.00 Å (S–O–V 147°)", "O2": "1 S at 1.47 Å and 1 V at 2.01 Å (S–O–V 137°)", "O3": "2 V at 1.61 and 2.16 Å (149° apart)", "O4": "1 S at 1.47 Å and 1 V at 2.00 Å (S–O–V 138°)"}, "shortest_distances_of_other_pairs_Å": {"V–V": 3.63}, "lowest_mixture_of_other_formulas": [{"formula": "V2(SO4)3", "space_group": "P2_1/c", "share_of_atoms": 0.607, "formation_energy_eV_per_atom": -1.86, "structure_is_from": "the Materials Project"}, {"formula": "V2O3(SO4)2", "space_group": "P2_1/c", "share_of_atoms": 0.268, "formation_energy_eV_per_atom": -1.835, "structure_is_from": "the Materials Project"}, {"formula": "V2O5", "space_group": "P4/n", "share_of_atoms": 0.125, "formation_energy_eV_per_atom": -2.296, "structure_is_from": "our own calculations"}], "energy_above_that_mixture_meV_per_atom": -20}, "measured": ["Measured at 292 K: a = 7.376 Å, b = 6.269 Å and c = 7.082 Å (Acta Chemica Scandinavica, 1995; COD 1557985). The relaxed volume is 0.6% larger. In the measured cell, the relaxed fractional coordinates put every atom within 0.09 Å of its measured place.", "Measured on VOSO4 (α, P4/n): density 3.36 g/cm³ (powder, X-ray density).", "Measured on VOSO4 (phase not stated): formation enthalpy -312.5 kcal/mol (298 K).", "Measured on VOSO4 (phase not stated): formation enthalpy -1309 kJ/mol, or -1.938 eV/atom (298 K).", "Measured on VOSO4 (phase not stated): formation enthalpy -1.936 eV/atom (298 K).", "Measured: volume 11.70 Å³/atom (292 K, diffraction).", "Measured: volume 11.72 Å³/atom (diffraction)."], "notes_on_the_results": {"notes": ["DFT reaches this structure both by itself and after a learned potential has taken the relaxation's first steps. No distortion of lower symmetry was looked for, except any that an order of spins or orbitals brings, so the crystal may be unstable against one.", "Through its 6 O, V shares corners with 2 V (V–O–V 149°) and 4 S. Through its 4 O, S shares corners with 4 V.", "The V₂O₅ in the mixture lies 11 meV per atom below a measured form, which is in space group Pmmn (COD 2020756).", "Another structure of this formula, a measured one (COD 1528702) in space group P4/n, lies 16 meV per atom above the crystal.", "The relaxed crystal is itself among the listed phases, one from the Materials Project, and the Materials Project or the COD lists a sample in its space group.", "Occupations of the d shells' natural orbitals, out of 1 for each spin, with U = 1 eV on V: V, majority 0.99, 0.36, 0.30, 0.29, 0.21 and minority 0.31, 0.22 × 2, 0.20, 0.08.", "The electrons with a U may settle in several states, and this is the lowest that a search found in this cell.", "The band gap is indirect, from the zone-boundary point k = (0, 0, 0.5) to the zone-boundary point k = (0, 0.5, 0.5). The least direct gap lies at the zone-boundary point k = (0, 0.5, 0.5). Here k is in the reciprocal axes of the conventional cell."]}, "run_times": {"relaxation_and_ground_state": ["The learned potential PET-OMat, first guess at the structure, which DFT may not use (28 atoms): 13 s on 4 vCPUs (AMD EPYC).", "r²SCAN+U single point, 10 runs (28 atoms): from 8 s (36 k-points, light settings) to 53 s (36 k-points, spin-polarised) on 4 vCPUs, summing to 4.0 min.", "r²SCAN+U single point, 16 runs (spin-polarised): from 8 s (28 atoms, 36 k-points, light settings) to 35 s (28 atoms, 120 k-points) on 16 vCPUs, summing to 4.4 min.", "r²SCAN+U search for the lowest filling of the orbitals, 3 runs (28 atoms, 8 k-points, spin-polarised, light settings): 33 to 65 s each on 4 vCPUs, summing to 2.5 min.", "r²SCAN+U relaxation (28 atoms, 36 k-points, spin-polarised, 8 steps): 16 s on 16 vCPUs (AMD EPYC).", "r²SCAN+U relaxation (28 atoms, 24 k-points, spin-polarised, 6 steps): 56 s on 4 vCPUs (Intel Xeon Platinum 8488C).", "r²SCAN+U single point with band energies (28 atoms, 120 k-points, bands at 55 k-points, spin-polarised): 2.9 min on 4 vCPUs (Intel Xeon 6975P-C).", "r²SCAN+U single point with band energies (28 atoms, 120 k-points, bands at 16 k-points, spin-polarised): 19 s on 16 vCPUs (AMD EPYC).", "Together these used 2.0 vCPU-hours."]}}